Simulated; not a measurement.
{"formula": "CuAsS2", "space_group": "Pna2_1", "property": "Bader charges", "method": {"name": "r²SCAN, with Bader's analysis of the density", "program": "our DFT code", "known_error": "In our tests on over 100 crystals, our DFT code's and VASP's mean charges of an element differed by 0.01 e in the median, and by about 0.3 e at most, in perchlorates, where our DFT code's match a calculation with all the electrons."}, "notes": ["Sites are numbered by element in the order of the structure's list, and are given only where an element's atoms differ by 0.05 e or more.", "A Bader charge is not an oxidation state: in a salt it's usually smaller, and in an alloy it also counts how the atoms share the space.", "Our own script averages the atoms' charges, and gives any maximum of the density on a bond between two like atoms of a non-metal or metalloid to those atoms.", "The remaining notes are on the crystal's structure and ground state.", "r²SCAN puts Cu's and Ag's filled d levels too high, so such a compound's gap is typically 0.6 to 1.1 eV too narrow, and can close."], "caution": "The crystal's structure or ground state is in some doubt; see the notes after the results.", "values": {"mean_charges_e": {"Cu": 0.57, "As": 0.82, "S": -0.7}, "charges_of_unlike_sites_e": {"S1": -0.66, "S2": -0.73}, "mean_basin_volumes_Å3": {"Cu": 13.4, "As": 22.1, "S": 24.6}}, "structure": {"cell": {"a": 7.099, "b": 7.97, "c": 5.985}, "sites": [["Cu", "4a", 0.0396, 0.1261, 0], ["As", "4a", 0.1502, 0.6246, 0.0094], ["S", "4a", 0.0237, 0.1437, 0.3764], ["S", "4a", 0.1707, 0.6883, 0.3633]], "relaxed_in": "r²SCAN", "starting_structure": "a calculated one from the Alexandria database"}, "ground_state": {"method": "r²SCAN", "program": "our DFT code", "energy_above_hull_meV_per_atom": 101, "magnetic_order": "none"}, "notes_on_the_results": {"notes": ["The remaining notes are on the crystal's structure and ground state.", "Another structure of this formula, one built by analogy with a form of CuSbS₂, in space group Pnma, lies 45 meV per atom below the crystal."]}, "run_times": {"this_property": ["Our DFT code, r²SCAN single point with Bader charges (16 atoms, 120 k-points): 29 s on 4 vCPUs (AMD EPYC)."]}}